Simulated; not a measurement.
{"material": "ZrH2", "space_group": "Fm-3m (225)", "method": "Plane-wave PAW DFT in our DFT code, on a perfect, fully ordered crystal, which may really be disordered, or stable only at another pressure or temperature. The main method, r²SCAN, relaxed it at 0 K within its space group, and searched its primitive cell for a lower electronic or magnetic state. Its Fermi surface is in r²SCAN, PBEsol, LAK (the meta-GGA of Lebeda, Aschebrock and Kümmel), HSE06 and r²SCAN with spin–orbit coupling, all from that structure and any moments, with no further search. Spin–orbit coupling is left out unless it's named. The interpolated bands were cut into sheets at a row of energies, for a thermal mean at 295 K, and Chambers's formula was summed over the electrons' semiclassical orbits on them, without magnetic breakdown. Except in any section on phonons, the scattering isn't calculated. Every state is assumed to have either the same mean free path λ or the same relaxation time, whose size then cancels from the weak-field Hall coefficient.", "definitions": "The Hall tensor R is that of E = (R B) × J, and is negative for electrons. Its mean is a third of its trace. The Hall density is 1/|eR|, from that mean, and counts the carriers only for a single round pocket. ρλ is the resistivity times an equal path, and its mean is that of the mean conductivity. The Hall mobility is the size of the mean R over the mean resistivity, so in an anisotropic metal it mixes directions. It's left out where the anisotropy is extreme, or puts it above the mobility for every choice of axes. The ballistic conductance is per area of the named plane. x lies along a, y in the plane of a and b, and z at right angles to both.", "tests": "Our tests, as shares of a Hall tensor's largest component (or of 0.5e-10 m³/C, if that is more), for assumed scattering: in the main method, finer meshes and sheets moved about 4,000 metals' tensors at 0 K by a median 0.3%, about one in 100 by over 10%, and the worst by 56%. Our own sum over the triangles stands in for the orbits where the usual sheets failed, where ρλ differs over tenfold between directions, or where the tensors at 0 and 295 K lie very far apart. In PBEsol, VASP with BoltzTraP2 repeated 131 cells of up to 8 atoms within a median 2.5% for equal paths and 5% for equal times, though a tenth were over about 20% off, and the worst 73%. The finer settings moved the mean transverse magnetoresistance at 100 T nm by a median 0.3% of itself and up to 20%, where it's over 0.001%. HSE06's k-mesh is twice as coarse as the others', and neither it nor the phonons' meshes were tested.", "lab_check": "Our Hall coefficients missed their lab check, which was fixed beforehand for equal paths. In 15 nonmagnetic compounds at room temperature, two of them silicides and none an aluminide, the main method's differed from the measured ones by a median 59%, with one sign wrong, and 5 of 14 elements' signs were wrong too. For equal times the compounds' differed by 57%, with no sign wrong. With the phonons' own scattering they differed by 39%, with no sign wrong, in the 14 that gave a value. Most of the measurements are of films or were read off figures, and three doubtful ones were left out. Other studies of three of our worst misses, which we looked for only afterwards, differ from those used by up to tenfold and lie nearer to ours, so these figures may overstate our errors up to twofold.", "series": ["The H–Zr system: Hall coefficients", "Crystals in Fm-3m with 2 H and 1 X in the primitive cell: Hall coefficients"], "doubts": ["Some of these results are doubtful; see the notes after them."], "with_the_phonons'_scattering": {"method": "The linearised Boltzmann equation was solved at 295 K, at each functional's own 0 K lattice and without spin–orbit coupling, with harmonic phonons and their couplings from density-functional perturbation theory. It leaves out thermal expansion, anharmonicity, defects and all other scattering. The mean free path is ρλ over the resistivity, averaged over three axes.", "no_result": {"r²SCAN": "Its harmonic phonons have imaginary modes, of up to 5.9i meV, beside which the scattering has no converged value.", "PBEsol": "Its harmonic phonons have imaginary modes, of up to 5i meV, beside which the scattering has no converged value.", "RPBE": "Its harmonic phonons have imaginary modes, of up to 4.9i meV, beside which the scattering has no converged value."}}, "Hall_coefficient_at_295_K_for_assumed_scattering_1e-10_m3_C": {"r²SCAN": {"equal_mean_free_paths": -1.43, "equal_relaxation_times": -1.3}, "PBEsol": {"equal_mean_free_paths": -1.28, "equal_relaxation_times": -1.73}, "LAK": {"equal_mean_free_paths": -1.63, "equal_relaxation_times": -0.982}, "HSE06": {"equal_mean_free_paths": -2.15, "equal_relaxation_times": -1.2}, "r²SCAN with spin–orbit coupling": {"equal_mean_free_paths": -1.35, "equal_relaxation_times": -1.36}}, "its_mean_for_equal_paths": {"sign": "All 5 methods with a value have it negative, though they share that assumption.", "range_across_methods_1e-10_m3_C": 0.87, "as_percent_of_their_mean_size": 55.0}, "from_that_mean": {"r²SCAN": {"sign": "as of electrons", "Hall_density_1e22_per_cm3": 4.37, "Hall_density_per_atom": 0.403, "Hall_mobility_for_each_nm_of_path_cm2_V_s": 1.06}, "PBEsol": {"sign": "as of electrons", "Hall_density_1e22_per_cm3": 4.87, "Hall_density_per_atom": 0.449, "Hall_mobility_for_each_nm_of_path_cm2_V_s": 0.966}, "LAK": {"sign": "as of electrons", "Hall_density_1e22_per_cm3": 3.83, "Hall_density_per_atom": 0.353, "Hall_mobility_for_each_nm_of_path_cm2_V_s": 1.2}, "HSE06": {"sign": "as of electrons", "Hall_density_1e22_per_cm3": 2.91, "Hall_density_per_atom": 0.268, "Hall_mobility_for_each_nm_of_path_cm2_V_s": 1.6}, "r²SCAN with spin–orbit coupling": {"sign": "as of electrons", "Hall_density_1e22_per_cm3": 4.63, "Hall_density_per_atom": 0.427, "Hall_mobility_for_each_nm_of_path_cm2_V_s": 0.939}}, "by_band_in_r²SCAN_for_equal_paths": {"about": "The bands near the Fermi level, upwards in energy, but for those with next to no part. Two that a screw axis sticks together on a face of the zone count as one.", "bands": [{"percent_of_the_conductivity": 52.6, "part_of_the_mean_Hall_coefficient_1e-10_m3_C": 2.12}, {"percent_of_the_conductivity": 46.6, "part_of_the_mean_Hall_coefficient_1e-10_m3_C": -3.36}, {"percent_of_the_conductivity": 0.8, "part_of_the_mean_Hall_coefficient_1e-10_m3_C": -0.193}]}, "magnetoresistance": {"about": "The rise of the resistivity in a field, in % and to no finer than 0.001, for equal paths. It depends only on the field times the path. A mean is over fields and currents along x, y and z. These values have no lab check.", "transverse_mean": {"r²SCAN": {"100 T nm": 0.53, "1000 T nm": 29.0}, "PBEsol": {"100 T nm": 0.55, "1000 T nm": 29.0}, "LAK": {"100 T nm": 0.51, "1000 T nm": 28.0}, "HSE06": {"100 T nm": 0.44, "1000 T nm": 24.0}, "r²SCAN with spin–orbit coupling": {"100 T nm": 0.55, "1000 T nm": 31.0}}, "longitudinal_mean": {"r²SCAN": {"100 T nm": 0.36, "1000 T nm": 13.0}, "PBEsol": {"100 T nm": 0.37, "1000 T nm": 12.0}, "LAK": {"100 T nm": 0.36, "1000 T nm": 13.0}, "HSE06": {"100 T nm": 0.29, "1000 T nm": 10.0}, "r²SCAN with spin–orbit coupling": {"100 T nm": 0.3, "1000 T nm": 11.0}}}, "Fermi_surface": {"r²SCAN": {"rho_lambda_1e-16_ohm_m2": 13.5, "mean_speed_1e5_m_s": 2.9, "ballistic_conductance_1e15_S_m2": {"(001)": 0.536, "(110)": 0.557, "(111)": 0.568}}, "PBEsol": {"rho_lambda_1e-16_ohm_m2": 13.3, "mean_speed_1e5_m_s": 2.77, "ballistic_conductance_1e15_S_m2": {"(001)": 0.541, "(110)": 0.566, "(111)": 0.576}}, "LAK": {"rho_lambda_1e-16_ohm_m2": 13.6, "mean_speed_1e5_m_s": 2.95, "ballistic_conductance_1e15_S_m2": {"(001)": 0.533, "(110)": 0.55, "(111)": 0.56}}, "HSE06": {"rho_lambda_1e-16_ohm_m2": 13.4, "mean_speed_1e5_m_s": 3.38, "ballistic_conductance_1e15_S_m2": {"(001)": 0.543, "(110)": 0.557, "(111)": 0.565}}, "r²SCAN with spin–orbit coupling": {"rho_lambda_1e-16_ohm_m2": 14.3, "mean_speed_1e5_m_s": 2.83, "ballistic_conductance_1e15_S_m2": {"(001)": 0.502, "(110)": 0.522, "(111)": 0.533}}}, "at_0_K": {"Hall_coefficient_1e-10_m3_C": {"r²SCAN": {"equal_mean_free_paths": -1.28, "equal_relaxation_times": -1.34}}, "largest_change_of_a_component_with_finer_meshes_and_sheets_in_r²SCAN": {"equal_mean_free_paths": {"1e-10_m3_C": 0.001, "percent_of_the_largest_component": 0.1}, "equal_relaxation_times": {"1e-10_m3_C": 0.001, "percent_of_the_largest_component": 0.1}}}, "copper_calculated_likewise": {"Hall_coefficient_at_295_K_1e-10_m3_C": {"with_the_phonons'_scattering": {"r²SCAN": -0.399, "PBEsol": -0.389, "RPBE": -0.477}, "equal_mean_free_paths": {"r²SCAN": -0.357, "PBEsol": -0.358, "LAK": -0.35, "HSE06": -0.375}, "equal_relaxation_times": {"r²SCAN": -0.452, "PBEsol": -0.453, "LAK": -0.444, "HSE06": -0.472}}, "transverse_magnetoresistance_at_100_T_nm_percent": {"r²SCAN": 0.027, "PBEsol": 0.027, "LAK": 0.027, "HSE06": 0.028}}, "structure_in_r²SCAN": {"conventional_cell": {"lengths_A": [4.7995, 4.7995, 4.7995], "angles_deg": [90.0, 90.0, 90.0]}, "primitive_vectors_A": [[0.0, 2.3997, 2.3997], [2.3997, 0.0, 2.3997], [2.3997, 2.3997, 0.0]], "fractional_sites": [["Zr", 0.0, 0.0, 0.0], ["H", 0.25, 0.25, 0.25], ["H", 0.75, 0.75, 0.75]]}, "notes_on_the_results": {"doubts": ["Its lattice has imaginary harmonic phonons at 295 K in r²SCAN, PBEsol and RPBE, of up to 5.9i meV. Whether the real crystal keeps this structure wasn't calculated."]}, "run_times": ["r²SCAN relaxation of the crystal, with a search for lower electronic states, in our DFT code (3 atoms): 19 s on 32 vCPUs (Intel Xeon).", "r²SCAN Fermi sheets at 295 K, with their orbits in a magnetic field, in our DFT code (3 atoms): 43 s on 16 vCPUs (Intel Xeon).", "r²SCAN Fermi sheets at 0 K, with their orbits in a magnetic field, in our DFT code, 2 runs (3 atoms): 9 to 12 s each on 16 vCPUs (AMD EPYC, Intel Xeon).", "PBEsol Fermi sheets at 295 K, with their orbits in a magnetic field, in our DFT code (3 atoms): 20 s on 16 vCPUs (AMD EPYC).", "LAK Fermi sheets at 295 K, with their orbits in a magnetic field, in our DFT code (3 atoms): 62 s on 16 vCPUs (Intel Xeon).", "HSE06 Fermi sheets at 295 K, with their orbits in a magnetic field, in our DFT code (3 atoms): 32 s on 16 vCPUs (AMD EPYC).", "r²SCAN with spin–orbit coupling Fermi sheets at 295 K, with their orbits in a magnetic field, in our DFT code (3 atoms): 46 s on 16 vCPUs (AMD EPYC).", "r²SCAN phonons and their Hall coefficient, in our DFT code (3 atoms): 599 s on 32 vCPUs (AMD EPYC).", "PBEsol relaxation of the crystal, with a search for lower electronic states, in our DFT code (3 atoms): 51 s on 32 vCPUs (AMD EPYC).", "PBEsol phonons and their Hall coefficient, in our DFT code (3 atoms): 258 s on 32 vCPUs (Intel Xeon).", "RPBE relaxation of the crystal, with a search for lower electronic states, in our DFT code (3 atoms): 10 s on 32 vCPUs (AMD EPYC).", "RPBE phonons and their Hall coefficient, in our DFT code (3 atoms): 875 s on 32 vCPUs (AMD EPYC 9755)."]}